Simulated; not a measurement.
{"formula": "AgIrS2", "space_group": "P6_3/mmc", "property": "Bader charges", "method": {"name": "r²SCAN, with Bader's analysis of the density", "program": "our DFT code", "known_error": "In our tests on over 100 crystals, our DFT code's and VASP's mean charges of an element differed by 0.01 e in the median, and by about 0.3 e at most, in perchlorates, where our DFT code's match a calculation with all the electrons."}, "notes": ["A Bader charge is not an oxidation state: in a salt it's usually smaller, and in an alloy it also counts how the atoms share the space.", "Our own script averages the atoms' charges, and gives any maximum of the density on a bond between two like atoms of a non-metal or metalloid to those atoms.", "The values leave out spin–orbit coupling.", "The remaining notes are on the crystal's structure and ground state.", "r²SCAN puts Cu's and Ag's filled d levels too high, so such a compound's gap is typically 0.6 to 1.1 eV too narrow, and can close."], "values": {"mean_charges_e": {"Ag": 0.3, "Ir": 0.62, "S": -0.46}, "mean_basin_volumes_Å3": {"Ag": 25.3, "Ir": 15.7, "S": 18.7}}, "structure": {"cell": {"a": 3.57, "c": 14.207}, "sites": [["Ag", "2c", "1/3", "2/3", 0.25], ["Ir", "2a", 0, 0, 0], ["S", "4f", "1/3", "2/3", 0.0825]], "relaxed_in": "r²SCAN", "starting_structure": "a calculated one from the Alexandria database"}, "ground_state": {"method": "r²SCAN", "program": "our DFT code", "energy_above_hull_meV_per_atom": 0, "magnetic_order": "none"}, "run_times": {"this_property": ["Our DFT code, r²SCAN single point with Bader charges (8 atoms, 363 k-points): 10 s on 4 vCPUs (AMD EPYC)."]}}